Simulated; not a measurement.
{"formula": "TaRh6In5", "space_group": "Cmmm", "property": "optical response and colour of a metal", "method": {"name": "r²SCAN", "program": "dft", "known_error": "In our tests on 21 metals, its reflectance near 633 nm missed the measured one by 4 percentage points in the median, but by 19 to 28 in copper, TiN and AuAl₂, and in an earlier test by 38 in VN."}, "notes": ["The spectrum is that of independent particles, without local fields or spin–orbit coupling. The free electrons' damping isn't calculated, but taken as 0.1 eV. The transitions between bands are smeared by 0.1 eV, and their lifetimes, which would smooth peaks and dips, are left out.", "A reflectance is a flat surface's at normal incidence, and the colour is that of its mirror reflection in daylight. They and ε are means over polarisations. The film is free-standing and has that mean ε, and the sunlight is AM1.5G. The sphere is far smaller than the wavelength, and a value for a range is a mean over photon energy.", "The lowest plasmon is taken as the first energy at which ε₁ rises through zero with an ε₂ under 2, or under 5 if that zero is sharp. The strongest peak of energy loss can lie far higher. Over 8 eV ε₁ often grazes zero, so the plasmon can be many eV wide, and another zero could have counted. Its energy hasn't been tested against measurement."], "values": {"unscreened_plasma_energy_of_free_electrons_eV": 3.9, "least_unscreened_plasma_energy_over_polarisations_eV": 2.43, "polarisation_of_plasmon_and_onset": "along c", "lowest_plasmon_eV": 14.4, "interband_onset_eV": null, "reflectance_percent": {"450 nm": 52, "550 nm": 53, "633 nm": 50, "650 nm": 50}, "permittivity_at_633_nm": {"ε1": 7.0, "ε2": 20}, "interband_ε2": {"0.5 eV": 28, "0.75 eV": 17, "1 eV": 23, "1.25 eV": 29, "1.5 eV": 22, "2 eV": 20, "3 eV": 14, "5 eV": 8.8}, "colour_CIELAB": {"L*": 77, "a*": -2, "b*": 0, "C*": 2}, "sunlight_absorbed_by_an_opaque_piece_percent": 46, "daylight_through_a_10_nm_film_percent": 20, "width_of_hyperbolic_range_eV": 0.06, "absorption_of_a_small_sphere_in_water_um2_per_um3": {"400 to 700 nm": 13, "700 to 1350 nm": 4.9}, "mean_interband_ε2_from_800_to_2500_nm": 23}, "structure": {"cell": {"a": 4.355, "b": 13.026, "c": 6.934}, "sites": [["Ta", "2a", 0, 0, 0], ["Rh", "4l", 0, 0.5, 0.2335], ["Rh", "8n", 0, 0.1625, 0.244], ["In", "2d", 0, 0, 0.5], ["In", "4i", 0, 0.3319, 0], ["In", "4j", 0, 0.3352, 0.5]], "relaxed_in": "r²SCAN", "starting_structure": "a calculated one from the Alexandria database"}, "ground_state": {"method": "r²SCAN", "program": "dft", "energy_above_hull_meV_per_atom": 3, "magnetic_order": "none"}, "notes_on_the_results": {"notes": ["The free electrons' plasma energy is 3.90 eV (3.4 along a, 2.4 along b and 5.3 along c). The plasmon is given for light polarised along c, where the crystal conducts best. That polarisation's ε₁ first rises through zero at 0.91 eV, but with an ε₂ of 25 that is too damped to count as a plasmon. The lowest zero that is sharp, or has little loss, is the plasmon at 14.40 eV.", "Up to 8 eV, the mean ε₂ of the transitions between bands has a local peak of 30 at 1.2 eV. For light polarised along c, the ε₂ of the transitions between bands is already over 1 at 0.3 eV, the lowest energy that is looked at, so no onset is given. A clear window, in which it stays under 1 just above the plasmon, is looked for only where the plasmon lies under 5 eV.", "At 633 nm, depending on the polarisation, it reflects 50% along a, 52% along b and 49% along c, a contrast of 3 points.", "The absorption of a small sphere of it in water has no strong, clear peak between 0.5 and 5 eV, but rises to 52 μm² per μm³ by 5 eV. The sphere's plasmon needs ε₁ near −3.5 and a small ε₂.", "From 0.71 eV to 0.77 eV the crystal is hyperbolic: ε₁ is negative for one polarisation and positive for another, and in both larger in size than ε₂. The loss matters least at 0.75 eV, where ε is −5.7 + 24i along a, 19 + 16i along b and −24 + 21i along c. Its lower end is set by the positive ε₁, and just beyond it ε is 16 + 16i along b. Its upper end is set by the negative ε₁, and just beyond it ε is −19 + 20i along c."]}, "run_times": {"this_property": ["r²SCAN single point with independent-particle optics (12 atoms, 320 k-points, 80-point k-mesh for the optics, 186 bands, k·p interpolation between the k-points): 2.1 min on 4 vCPUs (AMD EPYC)."]}}